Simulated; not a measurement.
{"formula": "SrIn4", "space_group": "I4/mmm", "property": "dilute substitutional solute", "of": {"solute": "Ga"}, "method": {"name": "r²SCAN supercell, relaxed in a fixed cell and corrected for its strain", "program": "dft", "known_error": "In pure non-magnetic metals, plain r²SCAN missed 22 measured heats of solution by 0.13 eV on average and up to 0.5, 32 changes of volume by 0.6 Å³ and up to 3.8, with transition metals' the worst, and 18 bindings with a vacancy by 0.07 eV and up to 0.2, and all three heats at saturation were 0.3 to 0.7 eV too high; no compound was checked."}, "notes": ["One atom of Ga took the place of one of In or Sr in a supercell of 50 atoms that repeats every 11.0 Å, and the atoms were relaxed in the fixed cell. Each of three unlike sites was calculated.", "An element's sites are numbered in the order in which the structure lists them."], "caution": "Some of these results are doubtful; see the notes after them.", "values": {"replaces": "In", "site": ["In", "4e", 0, 0, 0.3856], "heat_of_solution_from_its_element_eV": -0.09, "chemical_potential_of_the_replaced_atom_for_that_heat_from_its_element_eV": -0.09, "heat_of_solution_at_saturation_eV": 0.09, "change_of_volume_Å3_per_solute_atom": -10.7}, "structure": {"cell": {"a": 4.905, "c": 12.128}, "sites": [["Sr", "2a", 0, 0, 0], ["In", "4d", 0, 0.5, 0.25], ["In", "4e", 0, 0, 0.3856]], "relaxed_in": "r²SCAN", "starting_structure": "a calculated one from the Materials Project"}, "ground_state": {"method": "r²SCAN", "program": "dft", "energy_above_hull_meV_per_atom": 0, "magnetic_order": "none"}, "notes_on_the_results": {"notes": ["Its heat of solution on In2 is −0.09 eV, counted from α-Ga (space group Cmce), so dissolving it gives off heat. That is for the growth of the host that favours the solute most, with a chemical potential, counted from the element at 0 K, of −0.09 eV for In, in equilibrium with solid SrIn₂ from the Materials Project. The heat would be 0.03 eV on In1 and 0.75 eV on Sr, in the growth that favours each. So those differences needn't be site preferences. The Ga prefers the site of In2 to that of Sr by 1.10 eV where the host is grown poorest in In, and the site of In2 to that of Sr by 0.78 eV where it is poorest in Sr. At saturation the heat on In2 is 0.09 eV, with chemical potentials, counted from the elements at 0 K, of −0.11 eV for Ga and −0.02 eV for In, in equilibrium with solid SrGa₄ from the Materials Project. The higher the heat at saturation, the less dissolves.", "With the Ga on In2, relaxing moves the nearest atoms: 5 In by 0.01 to 0.21 Å inwards. The Ga ends 0.16 Å off the site, and as nearest neighbours has 5 In at 2.68 to 2.87 Å. By the cell's stress and the host's bulk modulus, each atom of Ga would shrink the crystal by 10.7 Å³, or 37% of a mean atom's volume. The solute is set against the supercell relaxed without it, which lies 0.04 eV under the undistorted crystal. This state has no moments, and no run started with one on the solute.", "On In1 the Ga would change the volume by −9.2 Å³, and has 8 In at 2.81 to 3.73 Å. On Sr it would change the volume by −2.3 Å³, ends 0.88 Å off the site, and has 6 In at 3.13 to 3.69 Å.", "No site between the atoms was calculated. Each cell was relaxed again after the Ga had been pushed 0.3 Å off its place, so that no symmetry could hold it. That lowered the cell's energy by 0.10 eV for the lone Ga on Sr, and the results above are for that form. A lower form may still have been missed. Zero-point motion and the entropy of vibrations are left out."]}, "run_times": {"this_property": ["Choice of a supercell: 3 s on 16 vCPUs (AMD EPYC).", "r²SCAN single point, 11 runs: from 22 s (5 atoms, 1,200 k-points) to 9.2 min (50 atoms, 120 k-points) on 16 vCPUs (AMD EPYC), summing to 42 min.", "r²SCAN relaxation in a fixed cell, 10 runs (50 atoms, 12 k-points): from 36 s (5 steps) to 87 s (8 steps) on 16 vCPUs (AMD EPYC), summing to 11 min.", "Together these used 14 vCPU-hours.", "Its runs, timed or not, include those on the perfect crystal, but not any shared ones behind its elements' energies and its competing phases."]}}